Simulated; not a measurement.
{"material": "amorphous GeO₂", "defect": "Sb in place of Ge", "method": "These results are calculated by density functional theory, in the hybrid HSE06 unless a key names another functional. The film is modelled by 6 periodic cells, with no surface, which were chosen from 11 for a low energy and a wide gap. First the learned potential PET-MAD-S 1.6 quenched them from the melt at about 60 K/ps, with springs to keep hot anions from pairing. r²SCAN then aged each by keeping whichever of over 100 local disturbances lowered it, and r²SCAN+rVV10 relaxed it to zero stress. Plain r²SCAN then relaxed its atoms once more. Each site is a random Ge atom of a cell. The film only relaxes about the defect, and isn't melted or annealed with it, so an impurity that was there during growth may be bonded otherwise. Our plane-wave PAW DFT code relaxed each charge at fixed volume and spin, first in r²SCAN (500 eV) from distorted starts and from the neighbouring charges' structures, and then in HSE06 (450 eV) from the best of those, at the k-point (¼, ¼, ¼), with Γ too for the band edges. Spin–orbit coupling and zero-point motion are left out. Charged cells have Kumagai and Oba's correction, and vertical levels that of Gake et al., both in our own code, with the film's dielectric constants from perturbation theory in r²SCAN, at Γ in one to three of its cells.", "known_error": "In our tests, mostly on vacancies, H and main-group guests in oxides and nitrides, a site's thermodynamic level in HSE06 moved by 0.05 eV in VASP at the same structures (root mean square), by 0.2 in a cell four times as large, and by 0.2 with 60% more starts, which moved a mean of six sites by 0.1. Most hardly moved, and a few by 1 eV or more. Those starts moved HSE06's vertical levels by 0.4 eV, and formation energies in both HSE06 and r²SCAN by 0.2, apart from two sites in Si₃N₄. Where we compared them, HSE06's gaps of such cells lay from about 1.5 eV under measured ones (SiO₂ and AlN) to about 1 over (Nb₂O₅), so whether a level near an edge is in a real film's gap isn't settled.", "check_against_measurements": "In HSE06, eleven vertical levels in amorphous oxides were 0.9 eV from measured absorption, photoemission and detrapping energies (root mean square), which misses our bar of 0.6, though an absorption also has the attraction that these leave out. The error in a change was 1.2 eV, against 2.1 for predicting none. HSE06's thermodynamic levels in two silicate glasses failed against redox potentials in melts: under 80% of pairs were in order, and changes were worse than predicting none. A melt compensates each charge and these cells don't, and the errors follow the defect's charge, by about 1 eV for each unit.", "definitions": "A level is the Fermi level at which two relaxed charges are equal in energy, whatever barrier lies between them. A vertical level keeps the atoms of its first charge, and has no attraction between electron and hole. Each method's edges are its own highest filled and lowest empty levels of the same cell with nothing added. They can be tail states, and they and the film's own traps can lie on the miscoordinated atoms that a fast quench leaves. U is the level at which a charge gains an electron less that at which it loses one. It is given only at sites where every carrier is on or beside the defect, and the spin on the Sb changes in both steps with no bond between anions made or broken, so its mean needn't be the difference of the mean levels. A carrier counts as spread if under about half of it lies in a sphere of 15 atoms' volume. So small a cell can't hold a shallow, hydrogen-like state. A state with no unpaired electron is spin-restricted. Each method has its own state of each charge, which is the lowest that it found, except that one with a spread carrier has to be 0.7 eV lower to count, and one with a carrier trapped elsewhere 0.5 eV. Charges that weren't tried can be lower, as the film itself can trap further carriers. A bond is any contact within 0.45 Å of the covalent radii's sum that no third atom bridges at over 80°. Formation energies have the Fermi level at the method's own valence edge, and exchange atoms with rhombohedral Sb and Ge. They leave out what the glass itself gained, where undoing the defect shows a gain. If the Sb held all the change, its formal valence would be the charge plus 4. An atom's spin or share is that in its Voronoi cell.", "charges_tried": ["+1", "0", "−1"], "site": "1 of 6", "place_angstrom": [0.64, 10.19, 10.14], "bonds_of_the_Ge_that_was_there_in_r2scan": "O at 1.73, O at 1.75, O at 1.75, O at 1.75 Å", "the_host_cells_atoms_by_number_of_bonds_in_r2scan": {"Ge": {"4": 36}, "O": {"2": 72}}, "structure_before_relaxing_made_from_the_r2scan_host": {"lattice_angstrom": [[11.444, -0.068, -0.373], [-0.068, 12.42, 0.459], [-0.373, 0.459, 12.699]], "positions_angstrom": {"Ge1": [3.76, 1.46, 8.54], "Ge2": [9.76, 11.11, 5.65], "Ge3": [7.08, 12.01, 9.67], "Ge4": [5.91, 4.74, 8.58], "Ge5": [6.96, 0.12, 1.42], "Ge6": [3.32, 8.8, 7.38], "Ge7": [0.88, 7.41, 3.14], "Ge8": [10.49, 8.45, 7.55], "Ge9": [5.76, 1.45, 11.22], "Ge10": [6.03, 5.96, 5.7], "Ge11": [4.54, 4.21, 11.34], "Ge12": [0.27, 11.69, 3.42], "Ge13": [8.16, 3.76, 5.12], "Ge14": [1.44, 3.83, 12.11], "Ge15": [4.86, 7.42, 12.42], "Ge16": [2.68, 9.98, 2.54], "Ge17": [5.54, 9.24, 9.69], "Ge18": [11.09, 4.19, 6.23], "Ge19": [-0.17, 1.21, 6.78], "Ge20": [9.24, 10.26, 10.93], "Ge21": [9.39, 7.96, 2.38], "Ge22": [6.57, 2.08, 7.36], "Ge23": [7.41, 10.18, 3.67], "Ge24": [11.04, 1.77, 0.88], "Ge25": [1.26, 6.89, 6.11], "Ge26": [7.54, 7.35, 8.1], "Ge27": [8.21, 2.91, 2.11], "Ge28": [0.89, 6.27, 0.23], "Ge29": [9.81, 11.58, 0.73], "Ge30": [2.2, 9.34, 12.5], "Ge31": [4.9, 8.51, 4.62], "Ge32": [7.41, 5.89, 1.35], "Ge33": [0.74, 2.91, 9.08], "Ge34": [9.13, 7.42, 12.09], "Ge35": [1.94, 11.64, 7.79], "O36": [2.0, 11.35, 3.38], "O37": [0.73, 11.54, 9.04], "O38": [10.75, 7.72, 3.42], "O39": [8.85, 8.56, 10.79], "O40": [8.56, 11.0, 12.35], "O41": [9.99, 7.98, 0.74], "O42": [-0.13, 2.69, 5.87], "O43": [2.2, 10.05, 10.9], "O44": [10.34, 1.03, 12.32], "O45": [4.0, 8.82, 8.98], "O46": [7.2, 0.84, 10.44], "O47": [-0.19, 7.68, 6.62], "O48": [9.27, 7.39, 8.2], "O49": [3.12, 3.36, 11.92], "O50": [4.82, 2.18, 7.36], "O51": [8.93, 3.19, 3.67], "O52": [0.53, 3.16, 10.78], "O53": [8.59, 9.48, 2.59], "O54": [8.43, 6.52, 2.62], "O55": [9.79, 12.65, 6.44], "O56": [5.65, 8.4, 11.22], "O57": [6.99, 0.42, 7.7], "O58": [0.75, 5.27, 5.72], "O59": [0.22, 4.37, 8.26], "O60": [11.0, 10.74, 1.7], "O61": [6.97, 1.68, 2.2], "O62": [11.59, 8.7, 8.89], "O63": [5.23, 5.09, 7.0], "O64": [6.9, 4.88, 4.66], "O65": [10.4, 6.26, 11.86], "O66": [4.81, 5.71, 12.12], "O67": [1.22, 12.79, 6.71], "O68": [9.61, 2.77, 1.06], "O69": [6.83, 8.86, 8.59], "O70": [6.88, 6.09, 9.13], "O71": [2.57, 7.23, 7.22], "O72": [4.83, 6.77, 4.71], "O73": [4.55, 9.16, 6.2], "O74": [8.69, -0.15, 1.33], "O75": [0.0, 0.98, 2.76], "O76": [1.9, 7.39, 4.55], "O77": [6.58, 8.83, 4.34], "O78": [4.05, 9.3, 3.34], "O79": [2.1, 10.03, 7.13], "O80": [0.99, 2.8, 0.84], "O81": [7.37, 2.39, 5.86], "O82": [7.71, 6.5, 12.42], "O83": [2.35, 2.47, 8.58], "O84": [0.73, 8.37, 12.38], "O85": [6.99, 3.35, 8.51], "O86": [9.37, 4.56, 6.12], "O87": [4.39, 1.25, 10.16], "O88": [9.79, 9.9, 6.9], "O89": [6.29, 11.24, 2.87], "O90": [8.56, 11.1, 9.56], "O91": [7.15, 7.08, 6.42], "O92": [11.1, 10.93, 4.53], "O93": [5.89, 3.14, 11.66], "O94": [1.48, 8.75, 2.23], "O95": [4.52, 4.48, 9.6], "O96": [3.01, 10.24, 0.84], "O97": [10.94, 10.61, 10.99], "O98": [3.29, 8.02, 12.79], "O99": [8.21, 11.12, 4.89], "O100": [0.92, 6.08, 1.99], "O101": [5.96, 0.07, 0.0], "O102": [3.44, 12.25, 8.41], "O103": [5.73, 10.94, 10.03], "O104": [7.15, 4.21, 1.62], "O105": [1.58, 5.57, 12.19], "O106": [-0.32, 1.65, 8.48], "O107": [6.05, 6.98, 1.27], "Sb108": [0.64, 10.19, 10.14]}}, "gap_in_hse06_ev": 5.41, "gap_in_r2scan_ev": 4.13, "levels": [{"charges": "+1/0", "above_valence_edge_in_hse06_ev": 3.7, "below_conduction_edge_in_hse06_ev": 1.71, "above_valence_edge_in_r2scan_ev": 2.71}, {"charges": "0/−1", "above_valence_edge_in_hse06_ev": 3.09, "below_conduction_edge_in_hse06_ev": 2.32, "above_valence_edge_in_r2scan_ev": 2.22}, {"charges": "+1/−1", "above_valence_edge_in_hse06_ev": 3.39, "below_conduction_edge_in_hse06_ev": 2.01, "above_valence_edge_in_r2scan_ev": 2.47}], "vertical_levels": [{"from_charge": "+1", "to_charge": "0", "above_valence_edge_in_hse06_ev": 5.11, "below_conduction_edge_in_hse06_ev": 0.29}, {"from_charge": "0", "to_charge": "+1", "above_valence_edge_in_hse06_ev": 1.15, "below_conduction_edge_in_hse06_ev": 4.26}, {"from_charge": "0", "to_charge": "−1", "above_valence_edge_in_hse06_ev": 4.79, "below_conduction_edge_in_hse06_ev": 0.61}, {"from_charge": "−1", "to_charge": "0", "above_valence_edge_in_hse06_ev": 1.62, "below_conduction_edge_in_hse06_ev": 3.78}], "u_by_charge_in_hse06_ev": {"0": -0.61}, "states_in_hse06": [{"charge": "+1", "unpaired_electrons": 0, "lowest_of_the_charges_tried_at_fermi_levels": "below 3.39 eV", "formation_energy_in_r2scan_ev": -0.3, "correction_included_in_hse06_ev": 0.34, "bonds_of_the_added_Sb": "O at 1.87, O at 1.89, O at 1.89, O at 1.90, O at 2.15 Å", "unpaired_electrons_tried_in_either_method": [0], "starts": {"HSE06": 1, "r²SCAN": 7}, "largest_force_ev_per_angstrom": 0.014, "relaxed_positions_of_atoms_that_moved_over_0.15_angstrom": {"Ge7": [0.97, 7.5, 2.88], "Ge8": [10.64, 8.45, 7.48], "Ge16": [2.87, 10.14, 2.74], "Ge20": [9.09, 10.3, 10.89], "Ge21": [9.45, 8.09, 2.24], "Ge25": [1.26, 6.87, 5.93], "Ge28": [0.88, 6.34, -0.09], "Ge30": [2.43, 9.39, 12.96], "Ge31": [4.95, 8.48, 4.8], "O37": [0.99, 11.29, 9.28], "O38": [10.92, 8.03, 3.15], "O39": [8.62, 8.62, 10.76], "O41": [9.99, 8.05, 0.57], "O43": [2.42, 10.29, 11.42], "O45": [3.82, 8.82, 9.08], "O48": [9.29, 7.62, 8.17], "O54": [8.62, 6.6, 2.57], "O56": [5.51, 8.31, 11.26], "O57": [6.83, 0.39, 7.68], "O60": [11.02, 10.83, 1.57], "O62": [11.8, 8.43, 8.85], "O65": [10.39, 6.47, 11.52], "O66": [4.78, 5.64, 12.32], "O67": [1.07, 12.58, 6.8], "O69": [6.69, 8.77, 8.63], "O70": [7.11, 6.04, 9.11], "O71": [2.57, 7.22, 7.03], "O73": [4.79, 8.98, 6.46], "O76": [1.88, 7.26, 4.33], "O77": [6.49, 8.76, 4.11], "O78": [3.73, 9.45, 4.04], "O80": [0.94, 2.93, 0.78], "O84": [0.96, 8.46, 12.12], "O88": [10.3, 10.08, 7.01], "O89": [6.36, 11.33, 3.03], "O92": [11.01, 10.97, 4.38], "O94": [1.82, 8.82, 2.0], "O95": [4.64, 4.62, 9.7], "O96": [3.62, 10.24, 1.18], "O97": [10.81, 10.51, 11.0], "O98": [3.3, 7.9, 13.05], "O99": [8.24, 10.67, 5.13], "O100": [0.9, 6.25, 1.67], "O104": [7.19, 4.28, 1.76], "O105": [1.52, 5.59, 11.93], "Sb108": [0.83, 9.84, 10.47]}}, {"charge": "0", "unpaired_electrons": 1, "carriers": "on or beside the defect", "formation_energy_in_r2scan_ev": 2.41, "bonds_of_the_added_Sb": "O at 1.91, O at 1.92, O at 1.98, O at 2.00 Å", "atoms_with_most_spin": [{"atom": "Sb108", "spin": 0.41}, {"atom": "O43", "spin": 0.21, "from_the_added_atom_angstrom": 2.0, "bonds": "Ge at 1.74, Sb at 1.98 Å"}, {"atom": "O62", "spin": 0.2, "from_the_added_atom_angstrom": 2.0, "bonds": "Ge at 1.73, Sb at 2.00 Å"}], "unpaired_electrons_tried_in_either_method": [1], "starts": {"HSE06": 1, "r²SCAN": 14}, "largest_force_ev_per_angstrom": 0.012, "relaxed_positions_of_atoms_that_moved_over_0.15_angstrom": {"Ge2": [9.62, 11.07, 5.54], "Ge6": [3.33, 8.68, 7.52], "Ge8": [10.2, 8.44, 7.3], "Ge16": [2.76, 10.08, 2.85], "Ge18": [11.04, 4.03, 6.3], "Ge19": [-0.24, 1.0, 6.94], "Ge20": [9.35, 10.31, 10.79], "Ge25": [1.23, 6.73, 6.22], "Ge30": [2.39, 9.36, 12.9], "Ge31": [4.98, 8.55, 4.85], "Ge33": [0.73, 2.76, 9.14], "Ge35": [2.1, 11.59, 7.78], "O36": [1.93, 11.48, 3.43], "O37": [1.35, 11.52, 9.34], "O38": [10.82, 7.87, 3.43], "O40": [8.65, 11.05, 12.21], "O42": [-0.31, 2.48, 6.03], "O43": [2.49, 10.2, 11.38], "O45": [3.87, 8.83, 9.17], "O47": [-0.23, 7.45, 6.77], "O50": [4.85, 2.33, 7.31], "O55": [9.77, 12.32, 6.74], "O56": [5.57, 8.49, 11.38], "O58": [0.81, 5.07, 5.89], "O59": [0.06, 4.17, 8.36], "O62": [10.96, 9.49, 8.45], "O65": [10.49, 6.38, 11.85], "O67": [1.13, 12.63, 6.8], "O69": [6.71, 8.79, 8.7], "O71": [2.5, 7.15, 7.35], "O73": [4.75, 8.83, 6.55], "O74": [8.63, -0.14, 1.17], "O76": [1.86, 7.24, 4.67], "O77": [6.59, 9.01, 4.47], "O78": [3.88, 9.6, 4.06], "O84": [0.89, 8.44, 12.51], "O88": [9.36, 9.48, 6.19], "O89": [6.23, 11.22, 2.71], "O94": [1.71, 8.75, 2.38], "O96": [3.37, 10.21, 1.22], "O98": [3.34, 7.92, 13.11], "O99": [8.18, 11.42, 4.65], "O102": [3.63, 12.35, 8.06], "O106": [-0.29, 1.42, 8.64], "Sb108": [0.93, 9.88, 10.2]}}, {"charge": "−1", "unpaired_electrons": 0, "carriers": "on or beside the defect", "lowest_of_the_charges_tried_at_fermi_levels": "above 3.39 eV", "formation_energy_in_r2scan_ev": 4.63, "correction_included_in_hse06_ev": 0.17, "bonds_of_the_added_Sb": "O at 1.95, O at 1.95, O at 2.02, O at 2.35 Å", "other_minima": [{"uncorrected_energy_over_this_in_hse06_ev": 0.17, "unpaired_electrons": 0}], "unpaired_electrons_tried_in_either_method": [0, 2], "starts": {"HSE06": 2, "r²SCAN": 28}, "largest_force_ev_per_angstrom": 0.022, "relaxed_positions_of_atoms_that_moved_over_0.15_angstrom": {"Ge2": [9.68, 11.22, 5.48], "Ge4": [5.78, 4.71, 8.38], "Ge5": [6.96, 0.01, 1.22], "Ge6": [3.3, 8.58, 7.83], "Ge7": [0.85, 7.44, 3.56], "Ge8": [10.09, 8.75, 7.51], "Ge10": [5.99, 5.98, 5.55], "Ge13": [8.02, 3.64, 5.01], "Ge14": [1.51, 3.92, 12.24], "Ge15": [5.11, 7.38, 12.37], "Ge16": [2.69, 10.01, 3.14], "Ge17": [5.66, 9.24, 9.82], "Ge18": [10.87, 4.08, 6.45], "Ge19": [-0.18, 1.08, 6.97], "Ge20": [9.58, 10.25, 10.48], "Ge21": [9.33, 7.84, 2.6], "Ge23": [7.31, 10.32, 3.77], "Ge25": [1.09, 6.94, 6.54], "Ge26": [7.43, 7.32, 8.0], "Ge27": [8.22, 2.78, 2.0], "Ge28": [1.05, 6.39, 0.59], "Ge29": [9.88, 11.53, 0.41], "Ge30": [2.64, 9.35, 13.02], "Ge31": [4.9, 8.66, 5.1], "Ge32": [7.56, 5.76, 1.33], "Ge33": [0.67, 2.81, 9.24], "Ge34": [9.24, 7.62, 12.22], "Ge35": [2.12, 11.57, 7.95], "O36": [1.95, 11.58, 3.24], "O37": [1.39, 11.54, 9.51], "O38": [10.64, 7.6, 3.71], "O39": [9.01, 8.59, 10.82], "O40": [8.75, 11.04, 11.91], "O41": [9.9, 8.1, 0.97], "O42": [-0.09, 2.61, 6.13], "O43": [2.5, 10.54, 11.81], "O44": [10.46, 1.04, 12.21], "O45": [4.01, 8.78, 9.41], "O47": [0.0, 8.19, 7.0], "O48": [9.16, 7.37, 8.03], "O49": [3.19, 3.5, 11.97], "O50": [4.77, 2.41, 7.35], "O52": [0.62, 3.22, 10.91], "O53": [8.29, 9.16, 2.95], "O54": [8.52, 6.29, 2.67], "O55": [9.78, 12.57, 6.57], "O56": [5.99, 8.48, 11.35], "O57": [6.84, 0.44, 7.67], "O58": [0.35, 5.42, 6.13], "O59": [-0.11, 4.2, 8.5], "O61": [7.02, 1.53, 2.07], "O62": [10.57, 9.65, 8.89], "O63": [5.1, 5.17, 6.82], "O64": [6.81, 4.81, 4.56], "O65": [10.61, 6.54, 12.1], "O66": [5.09, 5.76, 11.8], "O67": [1.11, 12.53, 6.91], "O70": [6.7, 6.08, 8.99], "O71": [2.37, 7.1, 7.73], "O72": [5.04, 7.02, 4.49], "O73": [4.68, 8.43, 6.8], "O74": [8.64, -0.24, 0.93], "O76": [1.83, 7.24, 4.98], "O77": [6.38, 9.55, 5.0], "O78": [3.63, 9.7, 4.55], "O79": [2.37, 9.97, 7.32], "O81": [7.17, 2.27, 5.67], "O82": [7.92, 6.51, 12.46], "O84": [1.08, 8.52, 13.02], "O85": [6.99, 3.43, 8.26], "O86": [9.16, 4.32, 6.15], "O88": [9.29, 9.74, 6.32], "O89": [6.26, 11.14, 2.66], "O90": [8.61, 11.19, 9.33], "O94": [1.3, 8.99, 2.95], "O95": [4.47, 4.38, 9.48], "O96": [3.68, 9.61, 1.77], "O97": [11.17, 10.6, 11.14], "O98": [3.5, 7.91, 12.58], "O99": [8.3, 11.55, 4.48], "O100": [1.02, 6.19, 2.35], "O101": [5.86, 0.05, -0.13], "O102": [3.61, 12.44, 8.11], "O104": [7.19, 4.09, 1.49], "O105": [1.66, 5.63, 12.51], "O106": [-0.3, 1.45, 8.69], "O107": [6.17, 6.81, 1.27], "Sb108": [1.15, 9.86, 10.47]}}]}